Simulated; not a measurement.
{"formula": "Zn3In2Se6", "space_group": "P3m1", "property": "electric field gradients and quadrupole couplings", "method": {"name": "r²SCAN+rVV10", "program": "dft", "known_error": "In our tests on 74 crystals, 83 quadrupole couplings of various elements lay typically 10% from the measured ones, and within 25% four times in five, though small ones can be far off."}, "notes": ["The gradients are for atoms at rest. Vzz is the tensor's principal value of largest size. A coupling is the size of eQVzz/h, for the isotope's tabulated quadrupole moment Q (Stone, IAEA, INDC(NDS)-0833, 2021). A site's number counts its element's sites in the structure's order.", "Spin–orbit coupling is left out, which can move the gradients at and beside In. In our tests it moved some heavy elements' by next to nothing, and Bi's in Bi₂Se₃ by over half."], "caution": "The crystal's structure or ground state is in some doubt; see the notes after the results.", "values": {"sites": {"Zn1": {"Vzz_1e21_V_per_m2": -3.21, "asymmetry": 0.0, "isotope": "67Zn", "quadrupole_coupling_size_MHz": 9.47, "highest_NQR_line_MHz": 2.84}, "Zn2": {"Vzz_1e21_V_per_m2": 3.45, "asymmetry": 0.0, "isotope": "67Zn", "quadrupole_coupling_size_MHz": 10.2, "highest_NQR_line_MHz": 3.06}, "Zn3": {"Vzz_1e21_V_per_m2": 4.47, "asymmetry": 0.0, "isotope": "67Zn", "quadrupole_coupling_size_MHz": 13.2, "highest_NQR_line_MHz": 3.95}, "In1": {"Vzz_1e21_V_per_m2": 2.03, "asymmetry": 0.0, "Vzz_axis": "along c (towards a neighbouring Se)", "isotope": "115In", "quadrupole_coupling_size_MHz": 37.8, "highest_NQR_line_MHz": 6.31}, "In2": {"Vzz_1e21_V_per_m2": 1.78, "asymmetry": 0.0, "Vzz_axis": "along c", "isotope": "115In", "quadrupole_coupling_size_MHz": 33.2, "highest_NQR_line_MHz": 5.53}, "Se1": {"Vzz_1e21_V_per_m2": -4.56, "asymmetry": 0.0}, "Se2": {"Vzz_1e21_V_per_m2": -5.35, "asymmetry": 0.0}, "Se3": {"Vzz_1e21_V_per_m2": 9.46, "asymmetry": 0.0}, "Se4": {"Vzz_1e21_V_per_m2": 9.21, "asymmetry": 0.0}, "Se5": {"Vzz_1e21_V_per_m2": -9.4, "asymmetry": 0.0}, "Se6": {"Vzz_1e21_V_per_m2": -1.27, "asymmetry": 0.0}}}, "structure": {"cell": {"a": 4.026, "c": 19.247}, "sites": [["Zn", "1a", 0, 0, 0], ["Zn", "1a", 0, 0, 0.425], ["Zn", "1b", "1/3", "2/3", 0.5925], ["In", "1b", "1/3", "2/3", 0.1822], ["In", "1c", "2/3", "1/3", 0.7972], ["Se", "1a", 0, 0, 0.2417], ["Se", "1a", 0, 0, 0.5571], ["Se", "1a", 0, 0, 0.8771], ["Se", "1b", "1/3", "2/3", 0.0455], ["Se", "1b", "1/3", "2/3", 0.3856], ["Se", "1b", "1/3", "2/3", 0.7243]], "relaxed_in": "r²SCAN+rVV10", "starting_structure": "a calculated one from the Alexandria database"}, "ground_state": {"method": "r²SCAN+rVV10", "program": "dft", "energy_above_hull_meV_per_atom": 66, "magnetic_order": "none"}, "notes_on_the_results": {"notes": ["By Löwdin's projections, In1's p orbital along the axis of Vzz holds 0.53 electrons, and the two across it 0.54 each on average; In2's p orbital along the axis of Vzz holds 0.55 electrons, and the two across it 0.53 each on average. These counts move charge from anions to cations, so they compare only between sites with like neighbours, and to about 0.03 electron. In our tests an imbalance of under 0.2 electron followed the gradient poorly.", "The remaining notes are on the crystal's structure and ground state.", "In r²SCAN+rVV10, a gap as narrow as this crystal's is often half the real one, or less."]}, "run_times": {"this_property": ["r²SCAN+rVV10 single point with electric field gradients, 2 runs (11 atoms): 21 s (441 k-points) and 31 s (882 k-points) on 16 vCPUs (AMD EPYC).", "r²SCAN+rVV10 single point (11 atoms, 441 k-points): 27 s on 16 vCPUs (AMD EPYC).", "Together these used 21 vCPU-minutes."]}}